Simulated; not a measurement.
{"formula": "Na2LiMnCl6", "space_group": "P1", "property": "band gap", "method": {"name": "HSE06, without phonons or spin–orbit coupling", "program": "dft", "known_error": "In our tests on 44 magnetic insulators of 3d metals, HSE06 missed the measured gap, mostly an edge of absorption, by 0.7 eV on average, and was usually too wide."}, "notes": ["The least direct gap is taken within one spin.", "Coordinates of k are in the reciprocal axes of the conventional cell.", "The remaining notes are on the crystal's structure and ground state.", "r²SCAN+U can choose the wrong magnetic order, or give one to a crystal that really has none."], "caution": "The crystal's structure or ground state is in some doubt; see the notes after the results.", "values": {"band_gap_eV": 1.82, "gap_type": "indirect", "valence_top_at": "Γ", "conduction_bottom_at": "zone-boundary point k = (0.5, 0, 0)", "least_direct_gap_eV": 1.93, "least_direct_gap_at": "zone-boundary point k = (0.5, 0, 0)", "sizes_of_the_largest_moments_within_atomic_spheres_μB": {"Mn": 3.76}}, "structure": {"cell": {"a": 6.539, "b": 6.736, "c": 6.807, "alpha": 63.45, "beta": 63.41, "gamma": 61.77}, "sites": [["Na", "1a", 0, 0, 0], ["Na", "1a", 0.4796, 0.4629, 0.5337], ["Li", "1a", 0.2398, 0.1918, 0.3528], ["Mn", "1a", 0.6894, 0.6775, 0.9172], ["Cl", "1a", 0.0267, 0.7903, 0.699], ["Cl", "1a", 0.342, 0.5676, 0.1487], ["Cl", "1a", 0.4245, 0.043, 0.6604], ["Cl", "1a", 0.5807, 0.8918, 0.1628], ["Cl", "1a", 0.8057, 0.4459, 0.6937], ["Cl", "1a", 0.9245, 0.3083, 0.1988]], "relaxed_in": "r²SCAN+U (U = 1.7 eV on Mn)", "starting_structure": "a calculated one from the Alexandria database"}, "ground_state": {"method": "r²SCAN+U", "program": "dft", "energy_above_hull_meV_per_atom": 32, "band_gap_eV": 0.77, "magnetic_order": "ferromagnetic", "kind_of_order_is_decided_in_this_method": false}, "notes_on_the_results": {"notes": ["Both edges belong to the majority spin.", "The remaining notes are on the crystal's structure and ground state.", "The magnetic order is undecided, since the lowest states are too close to rank with confidence.", "The gap depends on the order: in r²SCAN+U and on the same k-points, another state, with opposed spins and no net moment, has a gap that is 0.09 eV wider."]}, "run_times": {"this_property": ["HSE06 single point with band energies (10 atoms, 36 k-points, bands at 8 k-points, spin-polarised): 40 s on 16 vCPUs (Intel Xeon)."]}}